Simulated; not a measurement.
{"formula": "Ba2CdS2I2", "space_group": "I4/mmm", "property": "Bader charges", "method": {"name": "r²SCAN+rVV10, with Bader's analysis of the density", "program": "our DFT code", "known_error": "In our tests on over 100 crystals, our DFT code's and VASP's mean charges of an element differed by 0.01 e in the median, and by about 0.3 e at most, in perchlorates, where our DFT code's match a calculation with all the electrons."}, "notes": ["A Bader charge is not an oxidation state: in a salt it's usually smaller, and in an alloy it also counts how the atoms share the space.", "Our own script averages the atoms' charges, and gives any maximum of the density on a bond between two like atoms of a non-metal or metalloid to those atoms.", "The values leave out spin–orbit coupling."], "caution": "The crystal's structure or ground state is in some doubt; see the notes after the results.", "structure": {"cell": {"a": 5.102, "c": 17.709}, "sites": [["Ba", "4e", 0, 0, 0.3876], ["Cd", "2a", 0, 0, 0], ["S", "4c", 0, 0.5, 0], ["I", "4e", 0, 0, 0.184]], "relaxed_in": "r²SCAN+rVV10", "starting_structure": "a calculated one from the Alexandria database"}, "values": {"mean_charges_e": {"Ba": 1.51, "Cd": 0.95, "S": -1.23, "I": -0.76}, "mean_basin_volumes_Å3": {"Ba": 28.2, "Cd": 16.6, "S": 27.9, "I": 50.8}}, "ground_state": {"method": "r²SCAN+rVV10", "program": "our DFT code", "energy_above_hull_meV_per_atom": 14, "magnetic_order": "none"}, "notes_on_the_results": {"notes": ["The remaining notes are on the crystal's structure and ground state.", "At its size, the gap in r²SCAN+rVV10 is typically 20 to 40% too narrow, by our tests, and can be under half the real one."]}, "run_times": {"this_property": ["Our DFT code, r²SCAN+rVV10 single point with Bader charges (7 atoms, 200 k-points): 17 s on 4 vCPUs (Intel Xeon)."]}}